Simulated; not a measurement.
{"formula": "Rb2V4O9", "space_group": "P4_2/m", "property": "effective masses", "method": {"name": "r²SCAN+U without spin–orbit coupling or phonons, as the bare bands' conductivity masses, averaged over each edge's carriers at 300 K", "program": "The DFT code and BoltzTraP2 26.3.1"}, "notes": ["A carrier's mass is the harmonic mean over directions.", "The distance to the next band is the least at one k-point, among the states within 0.1 eV of the edge.", "The moments are held in their order, which a real crystal may have lost at 300 K. Another order, even of nearly the same energy, can halve or double a heavy mass.", "Values are capped at 50 mₑ. A heavier mass is only rough, and the interpolation's noise can make it far too light.", "These masses can depend strongly on the U, and with the same U two codes differed by a quarter in one of our tests. Real carriers in such a crystal may hop as small polarons, which are left out.", "The remaining notes are on the crystal's structure and ground state.", "r²SCAN+U can choose the wrong magnetic order, or give one to a crystal that really has none.", "A U can give moments to a compound with one d electron that really has none, as it does the metal SrVO₃, and VO₂, whose ions really pair."], "caution": "Some of these results are doubtful; see the notes after them.", "values": {"electron_mass_mₑ": 48, "electron_masses_by_direction_mₑ": {"in the ab plane": 36, "along c": "over 50"}, "electron_density_of_states_mass_mₑ": 18, "effective_density_of_conduction_states_at_300_K_per_cm3": 1.9e+21, "distance_to_the_next_conduction_band_of_its_spin_eV": 0.0, "hole_mass_mₑ": 17, "hole_masses_by_direction_mₑ": {"in the ab plane": 11, "along c": "over 50"}, "hole_density_of_states_mass_mₑ": 17, "effective_density_of_valence_states_at_300_K_per_cm3": 1.7e+21, "distance_to_the_next_valence_band_of_its_spin_eV": 0.0}, "structure": {"cell": {"a": 5.657, "c": 14.894}, "sites": [["Rb", "4j", 0.2465, 0.2692, 0], ["V", "8k", 0.1457, 0.2881, 0.3008], ["O", "2e", 0, 0, 0.25], ["O", "8k", 0.1878, 0.6231, 0.2869], ["O", "8k", 0.2275, 0.7749, 0.0967]], "relaxed_in": "r²SCAN+U (U = 1 eV on V)", "starting_structure": "a calculated one from the Materials Project"}, "ground_state": {"method": "r²SCAN+U", "program": "dft", "energy_above_hull_meV_per_atom": 0, "magnetic_order": "antiferromagnetic", "kind_of_order_is_decided_in_this_method": false}, "notes_on_the_results": {"notes": ["Electrons: 35.8 mₑ in the ab plane and 150 along c, with a harmonic mean of 47.9. Their density-of-states mass, with all bands and valleys, is 18.1 mₑ. At the edge's own wavevector, the next band of its spin lies 0.01 eV higher. Among the states within 0.1 eV of the edge, that vertical distance falls to zero.", "Holes: 11.2 mₑ in the ab plane and 17000 along c, with a harmonic mean of 16.7. Their density-of-states mass, with all bands and valleys, is 16.7 mₑ. Two bands of one spin meet at the edge.", "The gap of these bands, 2.22 eV, is well under HSE06's, 3.80, but HSE06 can overstate the gaps of such compounds, so either may be the nearer.", "The magnetic cell is twice as large as the crystal's primitive cell. That folds the bands, so the next band can be the same one, brought from another wavevector.", "A check of the slopes at some points suggests that the interpolation makes the electrons about 12% too heavy.", "The remaining notes are on the crystal's structure and ground state.", "The magnetic order is undecided, since the lowest states are too close to rank with confidence."], "on_the_method": {"known_error": "We have no test on magnets or on bands as narrow as its electrons' and holes', whose masses depend strongly on the functional and the U, and whose real carriers often hop as small polarons."}}, "run_times": {"this_property": ["r²SCAN+U single point with band energies, 6 runs (60 atoms, 75 k-points, spin-polarised): from 56 s (bands at 14 k-points) to 5.1 min (bands at 160 k-points) on 16 vCPUs (AMD EPYC), summing to 21 min.", "BoltzTraP2, band interpolation and Boltzmann transport (60 atoms, 36 bands, 14 irreducible k-points): 5 s on 4 vCPUs (Intel Xeon).", "Together these used 5.5 vCPU-hours."]}}